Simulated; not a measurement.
{"formula": "SrCoRhO6", "space_group": "P1", "property": "effective masses", "method": {"name": "r²SCAN+U without spin–orbit coupling or phonons, as the bare bands' conductivity masses, averaged over each edge's carriers at 300 K", "program": "The DFT code and BoltzTraP2 26.3.1"}, "notes": ["A carrier's mass is the harmonic mean over directions.", "The distance to the next band is the least at one k-point, among the states within 0.1 eV of the edge.", "The moments are held in their order, which a real crystal may have lost at 300 K. Another order, even of nearly the same energy, can halve or double a heavy mass.", "Values are capped at 50 mₑ. A heavier mass is only rough, and the interpolation's noise can make it far too light.", "These masses can depend strongly on the U, and with the same U two codes differed by a quarter in one of our tests. Real carriers in such a crystal may hop as small polarons, which are left out.", "The remaining notes are on the crystal's structure and ground state.", "The crystal's structure is within 0.1 Å of space group P312.", "r²SCAN+U can choose the wrong magnetic order, or give one to a crystal that really has none.", "With a U, an order of the d orbitals can distort a crystal far more than it really does."], "caution": "Some of these results are doubtful; see the notes after them.", "values": {"electron_mass_mₑ": 23, "electron_masses_by_direction_mₑ": {"at 5° from a": 10, "at 17° from [1−1−1]": 36, "at 18° from [01−1]": "over 50"}, "electron_density_of_states_mass_mₑ": 20, "effective_density_of_conduction_states_at_300_K_per_cm3": 2.2e+21, "distance_to_the_next_conduction_band_of_its_spin_eV": 0.11, "hole_mass_mₑ": 6.0, "hole_masses_by_direction_mₑ": {"at 22° from [10−1]": 4.8, "at 24° from b": 6.2, "at 5° from [1−11]": 7.8}, "hole_density_of_states_mass_mₑ": 6.7, "effective_density_of_valence_states_at_300_K_per_cm3": 4.3e+20, "distance_to_the_next_valence_band_of_its_spin_eV": 0.05}, "structure": {"cell": {"a": 4.968, "b": 5, "c": 5.41, "alpha": 89.95, "beta": 89.7, "gamma": 60.62}, "sites": [["Sr", "1a", 0, 0, 0], ["Co", "1a", 0.3296, 0.3277, 0.5007], ["Rh", "1a", 0.6657, 0.668, 0.5013], ["O", "1a", 0.0058, 0.6203, 0.3051], ["O", "1a", 0.0125, 0.3715, 0.6956], ["O", "1a", 0.3682, 0.0161, 0.3084], ["O", "1a", 0.3686, 0.6195, 0.6917], ["O", "1a", 0.6184, 0.0045, 0.6989], ["O", "1a", 0.6242, 0.3675, 0.3116]], "relaxed_in": "r²SCAN+U (U = 2.3 eV on Co)", "starting_structure": "a calculated one from the Alexandria database"}, "ground_state": {"method": "r²SCAN+U", "program": "dft", "energy_above_hull_meV_per_atom": 84, "magnetic_order": "antiferromagnetic"}, "notes_on_the_results": {"notes": ["Electrons: 10.3 mₑ at 5° from a, 35.6 at 17° from [1−1−1] and 130 at 18° from [01−1], with a harmonic mean of 22.7. Their density-of-states mass, with all bands and valleys, is 19.5 mₑ. At the edge's own wavevector, the next band of its spin lies 0.34 eV higher. Among the states within 0.1 eV of the edge, that vertical distance falls to about 0.11 eV.", "HSE06 puts a band edge in another valley, so the masses may differ from these.", "The gap of these bands, 0.61 eV, is well under HSE06's, 1.48, but HSE06 can overstate the gaps of such compounds, so either may be the nearer.", "The magnetic cell is twice as large as the crystal's primitive cell. That folds the bands, so the next band can be the same one, brought from another wavevector.", "The remaining notes are on the crystal's structure and ground state.", "The crystal's relaxation began in space group P312 with 9 atoms in the primitive cell, and didn't keep that symmetry.", "The crystal has moments on Rh, which has no U, and in our tests on such compounds the gap in r²SCAN+U was typically a third of HSE06's.", "The ground state leaves out spin–orbit coupling, which is strong on Rh, and can change or remove the moments, and with them the order and any gap."], "on_the_method": {"known_error": "We have no test on magnets or on bands as narrow as its electrons' and holes', whose masses depend strongly on the functional and the U, and whose real carriers often hop as small polarons."}}, "run_times": {"this_property": ["r²SCAN+U single point with band energies, 4 runs (18 atoms, 150 k-points, spin-polarised): from 55 s (bands at 136 k-points) to 1.8 min (bands at 320 k-points) on 16 vCPUs (AMD EPYC), summing to 5.5 min.", "BoltzTraP2, band interpolation and Boltzmann transport (18 atoms, 14 bands, 385 irreducible k-points): 7 s on 4 vCPUs (Intel Xeon).", "Together these used 89 vCPU-minutes."]}}